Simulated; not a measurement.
{"formula": "MgGaAlO4", "space_group": "P4_122", "property": "Raman spectrum", "method": {"name": "harmonic modes at Γ, from force constants, Born charges and Raman tensors by perturbation theory in r²SCAN, with Placzek's formula for a powder's areas at 532 nm and 300 K, off resonance", "program": "The DFT code, with our own scripts for the modes, their symmetries and their areas", "known_error": "In our tests on 40 insulators, half of 110 measured Raman lines were met within 1.4%, and nine in ten within 7%; the line of largest area was the one that is measured strongest in 8 of 10 crystals (whose spectra we took from memory), and no efficiency was set against a measured one."}, "notes": ["Strongest means of largest area. Widths aren't calculated, and a narrow line may stand taller.", "Only a few kinds of bond are examined in naming a mode's motion, so it may also stretch others.", "Stability away from Γ wasn't calculated.", "The remaining notes are on the crystal's structure and ground state.", "The gap in r²SCAN is typically 20 to 30% too narrow, by our tests."], "caution": "The crystal's structure or ground state is in some doubt; see the notes after the results.", "values": {"lines_allowed_by_symmetry": 50, "strongest_line_cm-1": 440, "strongest_line_percent_of_area": 27, "strongest_line_efficiency_1e-9_per_cm_per_sr": 10, "total_efficiency_1e-9_per_cm_per_sr": 37, "lines": [{"frequency_cm-1": 156, "symmetry": "B1", "area_percent_of_strongest": "<1", "kinetic_energy_and_motion": "Ga 82%"}, {"frequency_cm-1": 160, "symmetry": "B2", "area_percent_of_strongest": 2, "kinetic_energy_and_motion": "Ga 75%"}, {"frequency_cm-1": 162, "symmetry": "E", "area_percent_of_strongest": "<1", "kinetic_energy_and_motion": "Ga 80%"}, {"frequency_cm-1": 180, "symmetry": "A1", "area_percent_of_strongest": "<1", "kinetic_energy_and_motion": "Ga 60%, O 17%, Al 16%"}, {"frequency_cm-1": 215, "symmetry": "B1", "area_percent_of_strongest": "<1", "kinetic_energy_and_motion": "Mg 58%, O 28%"}, {"frequency_cm-1": 235, "symmetry": "E", "area_percent_of_strongest": "<1", "kinetic_energy_and_motion": "Ga 73%"}, {"frequency_cm-1": 247, "symmetry": "B2", "area_percent_of_strongest": 1, "kinetic_energy_and_motion": "Ga 62%, O 17%"}, {"frequency_cm-1": 261, "symmetry": "E", "area_percent_of_strongest": "<1", "kinetic_energy_and_motion": "Mg 37%, Ga 37%"}, {"frequency_cm-1": 292, "symmetry": "A1", "area_percent_of_strongest": 2, "kinetic_energy_and_motion": "Mg 40%, Ga 32%, O 18%"}, {"frequency_cm-1": 292, "symmetry": "B2", "area_percent_of_strongest": "<1", "kinetic_energy_and_motion": "O 46%, Al 39%"}, {"frequency_cm-1": 295, "symmetry": "E", "area_percent_of_strongest": 3, "kinetic_energy_and_motion": "Mg 45%, O 21%, Al 19%"}, {"frequency_cm-1": 307, "symmetry": "B1", "area_percent_of_strongest": "<1", "kinetic_energy_and_motion": "O 51%, Al 49%"}, {"frequency_cm-1": 310, "symmetry": "E", "area_percent_of_strongest": "<1", "kinetic_energy_and_motion": "O 52%, Al 45%"}, {"frequency_cm-1": 319, "symmetry": "B2", "area_percent_of_strongest": "<1", "kinetic_energy_and_motion": "Mg 71%"}, {"frequency_cm-1": 339, "symmetry": "E", "area_percent_of_strongest": "<1", "kinetic_energy_and_motion": "O 62%, Al 31%"}, {"frequency_cm-1": 347, "symmetry": "E", "area_percent_of_strongest": "<1", "kinetic_energy_and_motion": "O 69%, Al 19%"}, {"frequency_cm-1": 350, "symmetry": "A1", "area_percent_of_strongest": 24, "kinetic_energy_and_motion": "O 95%"}, {"frequency_cm-1": 359, "symmetry": "B2", "area_percent_of_strongest": 23, "kinetic_energy_and_motion": "O 96%"}, {"frequency_cm-1": 360, "symmetry": "E", "area_percent_of_strongest": "<1", "kinetic_energy_and_motion": "O 86%"}, {"frequency_cm-1": 394, "symmetry": "E", "area_percent_of_strongest": 1, "kinetic_energy_and_motion": "O 61%, Ga 18%, Mg 17%"}, {"frequency_cm-1": 408, "symmetry": "B1", "area_percent_of_strongest": 6, "kinetic_energy_and_motion": "O 37%, Al 33%, Mg 20%"}, {"frequency_cm-1": 414, "symmetry": "A1", "area_percent_of_strongest": 60, "kinetic_energy_and_motion": "O 38%, Mg 33%, Al 25%"}, {"frequency_cm-1": 428, "symmetry": "E", "area_percent_of_strongest": "<1", "kinetic_energy_and_motion": "Mg 56%, O 38%"}, {"frequency_cm-1": 431, "symmetry": "B2", "area_percent_of_strongest": 5, "kinetic_energy_and_motion": "O 76%, Ga 17%"}, {"frequency_cm-1": 440, "symmetry": "A1", "area_percent_of_strongest": 100, "kinetic_energy_and_motion": "O 87%"}, {"frequency_cm-1": 441, "symmetry": "B1", "area_percent_of_strongest": "<1", "kinetic_energy_and_motion": "O 85%"}, {"frequency_cm-1": 443, "symmetry": "E", "area_percent_of_strongest": "<1", "kinetic_energy_and_motion": "O 80%, Mg 17%"}, {"frequency_cm-1": 444, "symmetry": "B2", "area_percent_of_strongest": 5, "kinetic_energy_and_motion": "O 70%"}, {"frequency_cm-1": 451, "symmetry": "B1", "area_percent_of_strongest": "<1", "kinetic_energy_and_motion": "O 91%"}, {"frequency_cm-1": 494, "symmetry": "E", "area_percent_of_strongest": 4, "kinetic_energy_and_motion": "O 82%"}, {"frequency_cm-1": 497, "symmetry": "E", "area_percent_of_strongest": "<1", "kinetic_energy_and_motion": "Mg 34%, Al 27%, O 23%"}, {"frequency_cm-1": 514, "symmetry": "B2", "area_percent_of_strongest": "<1", "kinetic_energy_and_motion": "Mg 84%"}, {"frequency_cm-1": 514, "symmetry": "E", "area_percent_of_strongest": 2, "kinetic_energy_and_motion": "O 93%"}, {"frequency_cm-1": 551, "symmetry": "A1", "area_percent_of_strongest": "<1", "kinetic_energy_and_motion": "O 94%"}, {"frequency_cm-1": 555, "symmetry": "B2", "area_percent_of_strongest": 3, "kinetic_energy_and_motion": "O 95%"}, {"frequency_cm-1": 560, "symmetry": "E", "area_percent_of_strongest": 1, "kinetic_energy_and_motion": "O 78%"}, {"frequency_cm-1": 565, "symmetry": "B1", "area_percent_of_strongest": 3, "kinetic_energy_and_motion": "O 78%, Al 16%"}, {"frequency_cm-1": 573, "symmetry": "E", "area_percent_of_strongest": 1, "kinetic_energy_and_motion": "O 77%, Al 23%"}, {"frequency_cm-1": 580, "symmetry": "B1", "area_percent_of_strongest": "<1", "kinetic_energy_and_motion": "O 86%"}, {"frequency_cm-1": 589, "symmetry": "A1", "area_percent_of_strongest": 37, "kinetic_energy_and_motion": "O 91%"}, {"frequency_cm-1": 619, "symmetry": "B1", "area_percent_of_strongest": 5, "kinetic_energy_and_motion": "O 67%, Al 33%; stretches Al–O"}, {"frequency_cm-1": 642, "symmetry": "B2", "area_percent_of_strongest": 6, "kinetic_energy_and_motion": "O 73%, Al 27%; stretches Al–O"}, {"frequency_cm-1": 643, "symmetry": "E", "area_percent_of_strongest": 3, "kinetic_energy_and_motion": "O 73%, Al 26%; stretches Al–O"}, {"frequency_cm-1": 654, "symmetry": "E", "area_percent_of_strongest": 18, "kinetic_energy_and_motion": "O 74%, Al 25%; stretches Al–O"}, {"frequency_cm-1": 664, "symmetry": "A1", "area_percent_of_strongest": 38, "kinetic_energy_and_motion": "O 60%, Al 40%; stretches Al–O"}, {"frequency_cm-1": 703, "symmetry": "B1", "area_percent_of_strongest": 5, "kinetic_energy_and_motion": "O 67%, Al 32%; stretches Al–O"}, {"frequency_cm-1": 708, "symmetry": "E", "area_percent_of_strongest": 2, "kinetic_energy_and_motion": "O 92%; stretches Al–O"}, {"frequency_cm-1": 722, "symmetry": "B2", "area_percent_of_strongest": "<1", "kinetic_energy_and_motion": "O 99%; stretches Al–O"}, {"frequency_cm-1": 750, "symmetry": "A1", "area_percent_of_strongest": 2, "kinetic_energy_and_motion": "O 100%; stretches Al–O"}, {"frequency_cm-1": 785, "symmetry": "E", "area_percent_of_strongest": "<1", "kinetic_energy_and_motion": "O 73%, Al 25%; stretches Al–O"}], "optical_modes_by_where_symmetry_allows_them": {"Raman": "9A1 + 10B1 + 11B2", "infrared": "11A2", "Raman and infrared": "20E"}, "mean_electronic_permittivity": 3.24}, "structure": {"cell": {"a": 5.774, "c": 8.158}, "sites": [["Mg", "4a", 0, 0.2442, 0], ["Ga", "4b", 0.5, 0.2418, 0], ["Al", "4c", 0.2535, 0.2535, 0.375], ["O", "8d", 0.0036, 0.2579, 0.7477], ["O", "8d", 0.2579, 0.4927, 0.9932]], "relaxed_in": "r²SCAN", "starting_structure": "a calculated one from the Open Quantum Materials Database"}, "ground_state": {"method": "r²SCAN", "program": "dft", "energy_above_hull_meV_per_atom": 55, "magnetic_order": "none"}, "notes_on_the_results": {"notes": ["In the vibration at 440 cm⁻¹, with the largest move of an atom taken as 0.1 Å, the first-order changes of length include −0.04 to +0.08 Å for Ga–O (1.96 to 2.01 Å long, and changing most at 1.99) and −0.08 to +0.05 Å for Mg–O (2.04 to 2.07 Å long, and changing most at 2.06).", "For the three strongest lines, the sites with at least 15% of the kinetic energy are: O2 (49%) and O1 (37%) in the A1 line at 440 cm⁻¹; Mg (33%), Al (25%), O2 (21%) and O1 (17%) in the A1 line at 414 cm⁻¹; Al (40%), O2 (33%) and O1 (27%) in the A1 line at 664 cm⁻¹. An element's sites are numbered in the structure's order.", "Polar modes are given at their transverse frequencies, with only the Raman area that is scattered within about 15 cm⁻¹ of those. Their longitudinal and oblique waves scatter at other frequencies, up to 834 cm⁻¹, and are left out of the lines, the total and the shares.", "The remaining notes are on the crystal's structure and ground state.", "The crystal lies 55 meV per atom above another structure of this formula, one from OQMD in space group P4_122 too but with its atoms arranged differently."]}, "run_times": {"this_property": ["r²SCAN DFPT Γ-point phonons, permittivity and Born charges with their ground state (28 atoms, 36 k-points, further k-points of its own for the field's response): 87 s on 16 vCPUs (Intel Xeon).", "r²SCAN DFPT Raman tensors and χ⁽²⁾ with their ground state (28 atoms, 18 k-points, 48-point k-mesh for the density and further k-points of its own for the field's response): 70 s on 16 vCPUs (Intel Xeon).", "Together these used 42 vCPU-minutes."]}}